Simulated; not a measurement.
{"material": "Sn on InAs(110)", "family": "semiconductors under one contact", "design": {"semiconductor": "InAs", "face": "(110)", "contact": "Sn"}, "name": "Sn on InAs(110)", "semiconductor": "InAs", "semiconductor_face": "(110)", "contact": "Sn", "contact_structure": "white tin", "contact_space_group": "I4_1/amd", "spin": "none, so any magnetic order is left out", "terminating_element": null, "segregated_element": null, "method": "Periodic cells of alternating semiconductor and contact, each with two interfaces and its own orientation of the contact, which takes the strain. The learned potential PET-MAD chose each cell's endings and arrangement. Our DFT code then relaxed all but the semiconductor's middle in r²SCAN (PAW, 480 eV). A barrier joins r²SCAN's Fermi level to the bulk's HSE06 band edges through the electrostatic potential in that middle, with spin–orbit coupling in the valence edge. It and the interface energy are means of the cell's two interfaces. The interface energy is against the bulk semiconductor and the strained contact, whose strain energy is the learned potential's, at the chemical potentials given, which are in the middle of any range that is left free, and against the pure element for any added atoms. That with no reservoir has each cell at the potentials that favour it least, of those that the two crystals allow. A relaxation has settled once its forces are under 0.12 eV/Å and the next step promises under 0.03 eV, or once they are under 0.35 eV/Å and two steps have gained under 0.03 eV.", "check_against_measurements": {"summary": "The calculated electron barriers were compared with 84 published values, for cleanly laid metals and a few silicides on 16 semiconductors, and their difference between two semiconductors under one contact was 0.42 eV off (root mean square), or 0.38 eV without two partly finished cases. Diamond, SiC, GaN and ZnO were then set aside, as their barriers had been 0.6 to 1.2 eV off in separate checks of changing the contact, and on the other eleven it was 0.30 eV off, against 0.58 eV for predicting none, with barriers that were 0.16 eV too low on average, and nearly 0.4 eV on ZnS, ZnTe and CdTe. The difference between two contacts on one III–V crystal was worse than predicting none, and so was that between two nitrides or other such compounds on Si or Ge. On Ge, counting a later comparison, six of the seven contacts that were calculated under 0.35 eV measure 0.49 to 0.60. The ordered alloys, InAs, GaSb, AlSb, AlP, BP, BAs, BeTe, CdSe, the polar faces of CdS, compound contacts on any of these but Si and Ge, hole barriers, interface energies and the effect of changing the face are unchecked.", "properties": {"electron barrier": {"bar": "missed, with an error in a change of 0.42 eV, against a bar of 0.40 and 1.50 for predicting no change, once two partly finished cases are counted", "least_change_taken_as_resolved": "0.45 eV"}}, "failed": {"a barrier's change between two contacts on one III–V crystal": "an error in a change of 0.22 eV, against a bar of 0.40 and 0.17 for predicting no change", "a barrier's change between two nitrides or other such compounds on Si or Ge": "an error in a change of 0.36 eV, against a bar of 0.40 and 0.26 for predicting no change"}}, "notes": ["arsenic's chemical potential is against its layers as r²SCAN relaxed them, which lie much further apart than in grey arsenic", "every interface is clean and at 0 K; the search lets the outer 3 to 4 Å of each crystal mix, which for a reactive metal can take up most or all of the contact, as that may be only 11 Å thick", "the search is short and can miss the lowest arrangement, and the barriers have no image lowering or band bending", "the k-mesh is shifted to leave out the zone's centre, so states at a band's very edge aren't sampled; a negative barrier means that the Fermi level lies in the band, and its size is rough", "VASP supplied the band edges' small steps from the k-mesh to the true extrema, and the spin–orbit shift"], "caution": "Some of these results are doubtful; see the notes after them.", "electron_barrier_eV": -0.39, "hole_barrier_eV": 0.64, "hse06_band_gap_eV": 0.25, "interface_energy_J_per_m2": 0.37, "interface_energy_with_no_reservoir_J_per_m2": 0.39, "values_are": "means over the cells", "cells_without_a_result": 0, "barrier_standard_error_eV": 0.07, "barrier_standard_error_is": "from the 0.14 eV by which such a contact's cells usually scatter", "chemical_potentials_against_the_elements_eV": {"In": -0.39, "As": -0.39, "Sn": 0.0}, "cells": [{"contact_face": "(100)", "contact_strains_percent": [3.8, 1.7], "area_angstrom2": 79.1, "formula": "As36In36Sn36", "electron_barrier_eV": -0.38, "hole_barrier_eV": 0.63, "interface_energy_J_per_m2": 0.35, "k_mesh": [4, 2, 1], "largest_force_eV_per_angstrom": 0.091, "relaxation_settled": true, "thickest_mixed_layer_angstrom": 0.0, "contact_atoms": 36, "contact_atoms_over_3.6_angstrom_from_the_semiconductors": 24, "structure_from_the_learned_potential": {"lattice_angstrom": [[0.0, 6.108, 0.0], [-12.957, 0.0, 0.0], [-1.253, 0.02, 39.699]], "species": ["Sn", "Sn", "Sn", "Sn", "Sn", "Sn", "Sn", "Sn", "Sn", "Sn", "Sn", "Sn", "Sn", "Sn", "In", "In", "As", "As", "In", "As", "As", "As", "As", "In", "In", "In", "As", "As", "As", "In", "In", "In", "In", "As", "In", "As", "In", "As", "In", "As", "In", "As", "In", "As", "In", "As", "In", "As", "In", "As", "In", "As", "In", "As", "In", "As", "In", "As", "In", "As", "In", "As", "In", "As", "In", "As", "In", "As", "In", "In", "In", "As", "As", "As", "In", "In", "In", "As", "As", "As", "As", "In", "In", "As", "As", "In", "Sn", "Sn", "Sn", "Sn", "Sn", "Sn", "Sn", "Sn", "Sn", "Sn", "Sn", "Sn", "Sn", "Sn", "Sn", "Sn", "Sn", "Sn", "Sn", "Sn", "Sn", "Sn"], "cartesian_positions_angstrom": [[-4.461, 1.942, -17.505], [-1.05, 4.896, -17.037], [-7.371, 4.845, -17.197], [-4.335, 5.025, -17.072], [-7.442, 1.738, -16.81], [-10.618, 4.927, -16.728], [-1.486, 1.746, -16.836], [-10.468, 1.774, -16.764], [-12.873, 4.617, -14.285], [-6.539, 2.678, -14.2], [-10.761, 2.756, -14.068], [-2.038, 2.743, -14.134], [-8.621, 4.64, -14.338], [-4.302, 4.41, -14.264], [-4.319, 6.045, -11.935], [-12.939, -0.028, -11.871], [-2.149, 1.469, -11.832], [-10.78, 1.49, -11.768], [-8.624, 6.08, -11.9], [-6.47, 1.492, -11.841], [-12.954, 4.571, -9.708], [-4.309, 4.589, -9.724], [-8.62, 4.582, -9.722], [-2.162, 3.066, -9.699], [-6.46, 3.073, -9.704], [-10.784, 3.086, -9.653], [-6.47, 1.525, -7.568], [-2.159, 1.522, -7.563], [-10.791, 1.51, -7.549], [-0.004, 6.109, -7.544], [-4.315, 6.106, -7.547], [-8.624, 6.108, -7.546], [-10.797, 3.054, -5.399], [0.0, 4.581, -5.399], [-6.478, 3.054, -5.399], [-8.638, 4.581, -5.399], [-2.16, 3.054, -5.399], [-4.319, 4.581, -5.399], [-8.638, 0.0, -3.239], [-10.797, 1.527, -3.239], [-4.319, 0.0, -3.239], [-6.478, 1.527, -3.239], [0.0, 0.0, -3.239], [-2.16, 1.527, -3.239], [-6.478, 3.054, -1.08], [-8.638, 4.581, -1.08], [-2.16, 3.054, -1.08], [-4.319, 4.581, -1.08], [-10.797, 3.054, -1.08], [0.0, 4.581, -1.08], [-4.319, 0.0, 1.08], [-6.478, 1.527, 1.08], [0.0, 0.0, 1.08], [-2.16, 1.527, 1.08], [-8.638, 0.0, 1.08], [-10.797, 1.527, 1.08], [-2.16, 3.054, 3.239], [-4.319, 4.581, 3.239], [-10.797, 3.054, 3.239], [0.0, 4.581, 3.239], [-6.478, 3.054, 3.239], [-8.638, 4.581, 3.239], [0.0, 0.0, 5.399], [-2.16, 1.527, 5.399], [-8.638, 0.0, 5.399], [-10.797, 1.527, 5.399], [-4.319, 0.0, 5.399], [-6.478, 1.527, 5.399], [-2.164, 3.055, 7.545], [-10.812, 3.056, 7.544], [-6.476, 3.057, 7.542], [-0.008, 4.581, 7.569], [-8.644, 4.566, 7.549], [-4.319, 4.58, 7.565], [-0.018, 0.025, 9.701], [-4.315, 0.018, 9.7], [-8.652, 0.038, 9.651], [-10.813, 1.532, 9.72], [-2.166, 1.543, 9.726], [-6.48, 1.522, 9.708], [-0.009, 4.556, 11.844], [-10.816, 3.038, 11.889], [-2.159, 3.0, 11.938], [-8.658, 4.554, 11.766], [-4.328, 4.528, 11.832], [-6.5, 3.037, 11.866], [-2.17, 1.359, 14.262], [-10.816, 1.604, 14.331], [-4.43, 5.807, 14.128], [-8.679, 5.826, 14.063], [0.066, 5.743, 14.204], [-6.554, 1.568, 14.277], [-8.949, 4.849, 16.762], [-5.011, 4.822, 16.828], [-12.067, 1.814, 17.186], [-2.132, 1.992, 17.059], [-8.808, 1.897, 16.719], [-11.985, 4.817, 16.817], [-5.418, 1.861, 17.023], [-2.028, 5.016, 17.484], [-4.048, 4.902, 19.863], [-7.189, 4.958, 19.214], [-10.382, 4.935, 20.066], [-13.539, 4.943, 20.143], [-0.545, 1.902, 20.504], [-3.669, 1.85, 19.818], [-7.14, 1.894, 19.532], [-10.304, 1.881, 19.627]]}, "structure_relaxed_in_r2scan": {"lattice_angstrom": [[0.0, 6.108, 0.0], [-12.957, 0.0, 0.0], [-1.189, 0.003, 39.627]], "species": ["Sn", "Sn", "Sn", "Sn", "Sn", "Sn", "Sn", "Sn", "Sn", "Sn", "Sn", "Sn", "Sn", "Sn", "In", "In", "As", "As", "In", "As", "As", "As", "As", "In", "In", "In", "As", "As", "As", "In", "In", "In", "In", "As", "In", "As", "In", "As", "In", "As", "In", "As", "In", "As", "In", "As", "In", "As", "In", "As", "In", "As", "In", "As", "In", "As", "In", "As", "In", "As", "In", "As", "In", "As", "In", "As", "In", "As", "In", "In", "In", "As", "As", "As", "In", "In", "In", "As", "As", "As", "As", "In", "In", "As", "As", "In", "Sn", "Sn", "Sn", "Sn", "Sn", "Sn", "Sn", "Sn", "Sn", "Sn", "Sn", "Sn", "Sn", "Sn", "Sn", "Sn", "Sn", "Sn", "Sn", "Sn", "Sn", "Sn"], "cartesian_positions_angstrom": [[-4.506, 1.996, -17.749], [-1.158, 4.869, -17.059], [-7.338, 4.695, -17.178], [-4.436, 5.104, -17.1], [-7.232, 1.589, -16.703], [-10.519, 4.951, -16.61], [-1.592, 1.687, -16.783], [-10.205, 1.764, -16.721], [-12.857, 4.666, -14.404], [-6.549, 2.688, -14.145], [-10.753, 2.759, -14.105], [-2.014, 2.769, -14.134], [-8.591, 4.658, -14.314], [-4.31, 4.4, -14.301], [-4.332, 6.037, -11.986], [-12.96, -0.03, -11.934], [-2.175, 1.47, -11.845], [-10.82, 1.515, -11.774], [-8.657, 6.116, -11.898], [-6.472, 1.486, -11.8], [-12.969, 4.588, -9.735], [-4.314, 4.606, -9.742], [-8.636, 4.591, -9.726], [-2.171, 3.069, -9.716], [-6.466, 3.089, -9.692], [-10.803, 3.094, -9.661], [-6.476, 1.529, -7.557], [-2.164, 1.532, -7.563], [-10.801, 1.518, -7.546], [-0.011, 6.107, -7.564], [-4.317, 6.109, -7.562], [-8.634, 6.11, -7.56], [-10.797, 3.054, -5.399], [0.0, 4.581, -5.399], [-6.478, 3.054, -5.399], [-8.638, 4.581, -5.399], [-2.16, 3.054, -5.399], [-4.319, 4.581, -5.399], [-8.638, 0.0, -3.239], [-10.797, 1.527, -3.239], [-4.319, 0.0, -3.239], [-6.478, 1.527, -3.239], [0.0, 0.0, -3.239], [-2.16, 1.527, -3.239], [-6.478, 3.054, -1.08], [-8.638, 4.581, -1.08], [-2.16, 3.054, -1.08], [-4.319, 4.581, -1.08], [-10.797, 3.054, -1.08], [0.0, 4.581, -1.08], [-4.319, 0.0, 1.08], [-6.478, 1.527, 1.08], [0.0, 0.0, 1.08], [-2.16, 1.527, 1.08], [-8.638, 0.0, 1.08], [-10.797, 1.527, 1.08], [-2.16, 3.054, 3.239], [-4.319, 4.581, 3.239], [-10.797, 3.054, 3.239], [0.0, 4.581, 3.239], [-6.478, 3.054, 3.239], [-8.638, 4.581, 3.239], [0.0, 0.0, 5.399], [-2.16, 1.527, 5.399], [-8.638, 0.0, 5.399], [-10.797, 1.527, 5.399], [-4.319, 0.0, 5.399], [-6.478, 1.527, 5.399], [-2.161, 3.055, 7.562], [-10.801, 3.056, 7.56], [-6.466, 3.054, 7.565], [-0.002, 4.584, 7.558], [-8.634, 4.572, 7.546], [-4.314, 4.588, 7.565], [-0.011, 0.036, 9.694], [-4.306, 0.017, 9.719], [-8.631, 0.042, 9.662], [-10.798, 1.538, 9.728], [-2.163, 1.554, 9.744], [-6.465, 1.536, 9.736], [-0.007, 4.542, 11.804], [-10.779, 3.065, 11.899], [-2.147, 2.984, 11.99], [-8.616, 4.572, 11.776], [-4.303, 4.528, 11.851], [-6.474, 3.028, 11.935], [-2.167, 1.346, 14.306], [-10.848, 1.609, 14.317], [-4.462, 5.821, 14.146], [-8.681, 5.821, 14.104], [0.072, 5.742, 14.151], [-6.573, 1.616, 14.404], [-9.227, 4.823, 16.715], [-4.916, 4.747, 16.798], [-12.092, 1.654, 17.18], [-2.035, 2.05, 17.104], [-8.911, 1.906, 16.603], [-12.198, 4.659, 16.718], [-5.329, 1.819, 17.067], [-1.982, 5.05, 17.742], [-4.189, 4.831, 19.891], [-7.191, 4.993, 18.844], [-10.298, 4.971, 20.085], [-13.398, 4.943, 20.329], [-0.516, 1.945, 20.814], [-3.492, 1.776, 19.726], [-7.251, 1.886, 19.296], [-10.342, 1.918, 19.554]]}}, {"contact_face": "(101)", "contact_strains_percent": [3.8, -3.2], "area_angstrom2": 79.1, "formula": "As42In42Sn36", "electron_barrier_eV": -0.31, "hole_barrier_eV": 0.56, "interface_energy_J_per_m2": 0.43, "k_mesh": [4, 2, 1], "largest_force_eV_per_angstrom": 0.07, "relaxation_settled": true, "thickest_mixed_layer_angstrom": 0.0, "contact_atoms": 36, "contact_atoms_over_3.6_angstrom_from_the_semiconductors": 24, "structure_from_the_learned_potential": {"lattice_angstrom": [[0.0, 6.108, 0.0], [-12.957, 0.0, 0.0], [-0.197, 0.025, 43.852]], "species": ["Sn", "Sn", "Sn", "Sn", "Sn", "Sn", "Sn", "Sn", "Sn", "Sn", "Sn", "Sn", "Sn", "Sn", "As", "In", "In", "As", "In", "As", "As", "In", "As", "In", "As", "In", "As", "As", "As", "In", "In", "In", "As", "As", "As", "In", "In", "In", "In", "As", "In", "As", "In", "As", "In", "As", "In", "As", "In", "As", "In", "As", "In", "As", "In", "As", "In", "As", "In", "As", "In", "As", "In", "As", "In", "As", "In", "As", "In", "As", "In", "As", "In", "As", "In", "In", "In", "As", "As", "As", "In", "In", "In", "As", "As", "As", "In", "In", "As", "As", "In", "As", "As", "In", "In", "In", "As", "As", "Sn", "Sn", "Sn", "Sn", "Sn", "Sn", "Sn", "Sn", "Sn", "Sn", "Sn", "Sn", "Sn", "Sn", "Sn", "Sn", "Sn", "Sn", "Sn", "Sn", "Sn", "Sn"], "cartesian_positions_angstrom": [[-2.633, 4.98, -19.097], [-6.05, 1.961, -19.088], [-12.324, 1.846, -19.275], [-5.75, 4.947, -19.083], [-2.37, 1.994, -19.07], [-9.07, 1.832, -19.26], [-9.154, 4.82, -19.042], [-12.195, 4.833, -19.048], [-10.767, 1.619, -16.561], [-4.316, 5.561, -16.374], [-12.906, 5.818, -16.367], [-8.636, 5.825, -16.347], [-2.24, 1.371, -16.283], [-6.367, 1.404, -16.285], [0.03, 4.55, -14.034], [-2.133, 3.022, -13.986], [-10.778, 3.02, -14.092], [-8.631, 4.559, -14.018], [-6.471, 3.032, -13.98], [-4.3, 4.521, -13.944], [-10.785, 1.527, -11.908], [0.026, -0.002, -11.872], [-2.126, 1.514, -11.832], [-8.637, 0.006, -11.859], [-6.48, 1.516, -11.832], [-4.305, 0.033, -11.835], [0.018, 4.576, -9.726], [-4.308, 4.574, -9.712], [-8.638, 4.574, -9.721], [-10.79, 3.044, -9.721], [-2.144, 3.062, -9.682], [-6.475, 3.063, -9.681], [-10.792, 1.524, -7.566], [-2.151, 1.515, -7.552], [-6.476, 1.516, -7.552], [0.011, 6.103, -7.553], [-8.64, 6.104, -7.551], [-4.314, 6.106, -7.547], [-10.797, 3.054, -5.399], [0.0, 4.581, -5.399], [-6.478, 3.054, -5.399], [-8.638, 4.581, -5.399], [-2.16, 3.054, -5.399], [-4.319, 4.581, -5.399], [-8.638, 0.0, -3.239], [-10.797, 1.527, -3.239], [-4.319, 0.0, -3.239], [-6.478, 1.527, -3.239], [0.0, 0.0, -3.239], [-2.16, 1.527, -3.239], [-6.478, 3.054, -1.08], [-8.638, 4.581, -1.08], [-2.16, 3.054, -1.08], [-4.319, 4.581, -1.08], [-10.797, 3.054, -1.08], [0.0, 4.581, -1.08], [-4.319, 0.0, 1.08], [-6.478, 1.527, 1.08], [0.0, 0.0, 1.08], [-2.16, 1.527, 1.08], [-8.638, 0.0, 1.08], [-10.797, 1.527, 1.08], [-2.16, 3.054, 3.239], [-4.319, 4.581, 3.239], [-10.797, 3.054, 3.239], [0.0, 4.581, 3.239], [-6.478, 3.054, 3.239], [-8.638, 4.581, 3.239], [0.0, 0.0, 5.399], [-2.16, 1.527, 5.399], [-8.638, 0.0, 5.399], [-10.797, 1.527, 5.399], [-4.319, 0.0, 5.399], [-6.478, 1.527, 5.399], [-10.8, 3.056, 7.545], [-6.475, 3.053, 7.549], [-2.167, 3.053, 7.55], [-8.637, 4.572, 7.553], [-0.004, 4.573, 7.552], [-4.32, 4.58, 7.567], [-8.637, 0.015, 9.68], [-0.009, 0.015, 9.68], [-4.322, 6.106, 9.718], [-6.473, 1.526, 9.72], [-10.8, 1.527, 9.713], [-2.17, 1.528, 9.724], [-10.801, 3.097, 11.834], [-6.472, 3.069, 11.857], [-8.625, 4.58, 11.835], [-0.02, 4.579, 11.833], [-2.175, 3.066, 11.864], [-4.322, 4.59, 11.905], [-10.803, 1.483, 13.949], [-4.328, 6.089, 14.082], [-8.635, 6.098, 13.982], [-0.016, 6.095, 13.981], [-6.474, 1.517, 14.019], [-2.178, 1.512, 14.027], [-12.871, 4.451, 16.28], [-8.724, 4.471, 16.29], [-2.194, 2.782, 16.356], [-6.452, 2.794, 16.343], [-10.791, 2.538, 16.371], [-4.322, 4.697, 16.554], [-2.873, 1.803, 19.039], [-5.912, 1.798, 19.035], [-6.001, 4.92, 19.246], [-12.672, 5.052, 19.071], [-9.298, 1.926, 19.079], [-2.728, 4.929, 19.259], [-9.026, 5.046, 19.09], [-12.423, 1.933, 19.07], [-10.881, 4.933, 21.587], [-1.217, 1.931, 21.697], [-4.39, 4.942, 21.915], [-7.544, 1.932, 21.745], [-7.702, 4.989, 22.106], [-10.861, 1.883, 21.915], [-1.081, 4.987, 22.136], [-4.365, 1.885, 22.298]]}, "structure_relaxed_in_r2scan": {"lattice_angstrom": [[0.0, 6.108, 0.0], [-12.957, 0.0, 0.0], [-0.166, 0.017, 43.8]], "species": ["Sn", "Sn", "Sn", "Sn", "Sn", "Sn", "Sn", "Sn", "Sn", "Sn", "Sn", "Sn", "Sn", "Sn", "As", "In", "In", "As", "In", "As", "As", "In", "As", "In", "As", "In", "As", "As", "As", "In", "In", "In", "As", "As", "As", "In", "In", "In", "In", "As", "In", "As", "In", "As", "In", "As", "In", "As", "In", "As", "In", "As", "In", "As", "In", "As", "In", "As", "In", "As", "In", "As", "In", "As", "In", "As", "In", "As", "In", "As", "In", "As", "In", "As", "In", "In", "In", "As", "As", "As", "In", "In", "In", "As", "As", "As", "In", "In", "As", "As", "In", "As", "As", "In", "In", "In", "As", "As", "Sn", "Sn", "Sn", "Sn", "Sn", "Sn", "Sn", "Sn", "Sn", "Sn", "Sn", "Sn", "Sn", "Sn", "Sn", "Sn", "Sn", "Sn", "Sn", "Sn", "Sn", "Sn"], "cartesian_positions_angstrom": [[-2.63, 5.036, -19.13], [-6.087, 2.018, -19.058], [-12.442, 1.73, -19.504], [-5.733, 4.976, -19.147], [-2.353, 2.101, -19.022], [-8.992, 1.76, -19.454], [-9.226, 4.687, -18.826], [-12.124, 4.647, -18.811], [-10.772, 1.805, -16.762], [-4.339, 5.402, -16.394], [-12.869, 5.957, -16.344], [-8.644, 5.992, -16.325], [-2.339, 1.318, -16.308], [-6.249, 1.397, -16.292], [-0.002, 4.571, -14.06], [-2.16, 3.0, -14.036], [-10.788, 3.06, -14.155], [-8.628, 4.591, -14.049], [-6.475, 3.027, -14.005], [-4.31, 4.51, -13.892], [-10.792, 1.541, -11.954], [0.02, -0.002, -11.887], [-2.123, 1.531, -11.843], [-8.648, 0.002, -11.873], [-6.501, 1.528, -11.836], [-4.31, 0.061, -11.836], [0.017, 4.581, -9.726], [-4.314, 4.586, -9.709], [-8.648, 4.576, -9.721], [-10.796, 3.036, -9.754], [-2.148, 3.068, -9.698], [-6.479, 3.067, -9.694], [-10.795, 1.532, -7.571], [-2.152, 1.525, -7.552], [-6.481, 1.523, -7.55], [0.011, 6.106, -7.561], [-8.644, 6.106, -7.56], [-4.315, 6.112, -7.553], [-10.797, 3.054, -5.399], [0.0, 4.581, -5.399], [-6.478, 3.054, -5.399], [-8.638, 4.581, -5.399], [-2.16, 3.054, -5.399], [-4.319, 4.581, -5.399], [-8.638, 0.0, -3.239], [-10.797, 1.527, -3.239], [-4.319, 0.0, -3.239], [-6.478, 1.527, -3.239], [0.0, 0.0, -3.239], [-2.16, 1.527, -3.239], [-6.478, 3.054, -1.08], [-8.638, 4.581, -1.08], [-2.16, 3.054, -1.08], [-4.319, 4.581, -1.08], [-10.797, 3.054, -1.08], [0.0, 4.581, -1.08], [-4.319, 0.0, 1.08], [-6.478, 1.527, 1.08], [0.0, 0.0, 1.08], [-2.16, 1.527, 1.08], [-8.638, 0.0, 1.08], [-10.797, 1.527, 1.08], [-2.16, 3.054, 3.239], [-4.319, 4.581, 3.239], [-10.797, 3.054, 3.239], [0.0, 4.581, 3.239], [-6.478, 3.054, 3.239], [-8.638, 4.581, 3.239], [0.0, 0.0, 5.399], [-2.16, 1.527, 5.399], [-8.638, 0.0, 5.399], [-10.797, 1.527, 5.399], [-4.319, 0.0, 5.399], [-6.478, 1.527, 5.399], [-10.799, 3.062, 7.55], [-6.47, 3.056, 7.558], [-2.169, 3.055, 7.56], [-8.634, 4.581, 7.551], [-0.006, 4.582, 7.552], [-4.319, 4.591, 7.574], [-8.634, 0.023, 9.692], [-0.009, 0.022, 9.696], [-4.318, 6.099, 9.756], [-6.465, 1.532, 9.722], [-10.8, 1.541, 9.71], [-2.174, 1.535, 9.727], [-10.801, 3.128, 11.834], [-6.462, 3.068, 11.873], [-8.609, 4.594, 11.834], [-0.033, 4.598, 11.842], [-2.178, 3.066, 11.884], [-4.32, 4.611, 11.961], [-10.797, 1.467, 13.887], [-4.326, 6.128, 14.167], [-8.635, 6.087, 14.005], [0.0, 6.081, 14.025], [-6.486, 1.547, 14.048], [-2.158, 1.54, 14.061], [-12.767, 4.404, 16.291], [-8.842, 4.454, 16.293], [-2.233, 2.933, 16.341], [-6.45, 2.936, 16.329], [-10.778, 2.373, 16.382], [-4.342, 4.881, 16.782], [-2.94, 1.604, 18.802], [-5.847, 1.668, 18.853], [-6.096, 4.84, 19.449], [-12.691, 5.154, 19.01], [-9.289, 1.943, 19.106], [-2.596, 4.8, 19.496], [-8.991, 5.093, 19.052], [-12.408, 1.981, 19.099], [-10.899, 4.906, 21.397], [-1.382, 1.92, 21.445], [-4.374, 4.9, 21.878], [-7.36, 1.919, 21.538], [-7.918, 4.972, 22.301], [-10.844, 1.853, 21.866], [-0.89, 4.976, 22.33], [-4.331, 1.846, 22.409]]}}, {"contact_face": "(110)", "contact_strains_percent": [3.8, -4.1], "area_angstrom2": 52.8, "formula": "As28In27Sn33", "electron_barrier_eV": -0.46, "hole_barrier_eV": 0.71, "interface_energy_J_per_m2": 0.32, "rough_electron_barriers_at_the_semiconductors_upper_and_lower_faces_from_the_field_in_its_middle_eV": [-0.33, -0.59], "k_mesh": [4, 4, 1], "largest_force_eV_per_angstrom": 0.1, "relaxation_settled": true, "thickest_mixed_layer_angstrom": 0.0, "contact_atoms": 33, "contact_atoms_over_3.6_angstrom_from_the_semiconductors": 25, "structure_from_the_learned_potential": {"lattice_angstrom": [[0.0, 6.108, 0.0], [-8.638, 0.0, 0.0], [-1.085, -3.103, 48.617]], "species": ["Sn", "Sn", "Sn", "Sn", "Sn", "Sn", "Sn", "Sn", "In", "As", "Sn", "As", "In", "As", "As", "In", "As", "As", "In", "In", "As", "As", "In", "In", "In", "As", "In", "As", "In", "As", "In", "As", "In", "As", "In", "As", "In", "As", "In", "As", "In", "As", "In", "As", "In", "As", "In", "As", "As", "In", "In", "As", "In", "In", "As", "As", "As", "In", "As", "In", "As", "In", "In", "As", "Sn", "Sn", "Sn", "Sn", "Sn", "Sn", "Sn", "Sn", "Sn", "Sn", "Sn", "Sn", "Sn", "Sn", "Sn", "Sn", "Sn", "Sn", "Sn", "Sn", "Sn", "Sn", "Sn", "Sn"], "cartesian_positions_angstrom": [[-8.538, 4.849, -18.947], [-4.126, 1.939, -18.962], [-8.286, 1.92, -18.964], [-4.22, 4.867, -18.952], [0.055, 5.871, -16.265], [-2.077, 1.623, -16.664], [-4.218, 5.87, -16.264], [-6.395, 1.578, -16.604], [-6.471, 2.947, -14.143], [-4.288, 4.504, -13.967], [-2.145, 2.95, -14.125], [-0.005, 4.509, -13.968], [-4.308, 6.109, -11.837], [-6.464, 1.514, -11.915], [-2.146, 1.542, -11.879], [0.016, 0.003, -11.836], [-4.317, 4.58, -9.706], [0.014, 4.579, -9.707], [-6.471, 3.044, -9.725], [-2.153, 3.084, -9.682], [-6.475, 1.531, -7.573], [-2.156, 1.517, -7.57], [-4.323, 6.114, -7.533], [0.01, 6.114, -7.533], [-2.16, 3.054, -5.399], [-4.319, 4.581, -5.399], [-6.478, 3.054, -5.399], [0.0, 4.581, -5.399], [0.0, 0.0, -3.239], [-2.16, 1.527, -3.239], [-4.319, 0.0, -3.239], [-6.478, 1.527, -3.239], [-6.478, 3.054, -1.08], [0.0, 4.581, -1.08], [-2.16, 3.054, -1.08], [-4.319, 4.581, -1.08], [-4.319, 0.0, 1.08], [-6.478, 1.527, 1.08], [0.0, 0.0, 1.08], [-2.16, 1.527, 1.08], [-2.16, 3.054, 3.239], [-4.319, 4.581, 3.239], [-6.478, 3.054, 3.239], [0.0, 4.581, 3.239], [0.0, 0.0, 5.399], [-2.16, 1.527, 5.399], [-4.319, 0.0, 5.399], [-6.478, 1.527, 5.399], [-4.323, 4.578, 7.559], [-2.165, 3.056, 7.546], [-6.484, 3.057, 7.545], [-0.005, 4.577, 7.559], [-4.327, 6.116, 9.699], [-0.008, 6.115, 9.699], [-2.166, 1.525, 9.713], [-6.486, 1.527, 9.713], [-4.331, 4.589, 11.87], [-6.494, 3.081, 11.84], [-0.013, 4.589, 11.87], [-2.174, 3.082, 11.838], [-6.474, 1.491, 13.972], [-4.314, 6.081, 14.048], [0.005, 6.081, 14.048], [-2.155, 1.492, 13.972], [-4.426, 4.593, 16.448], [-6.582, 2.815, 16.248], [-8.744, 4.591, 16.444], [-2.265, 2.812, 16.251], [-2.578, 1.709, 18.886], [-6.897, 1.719, 18.89], [-3.194, 4.926, 19.044], [-7.511, 4.94, 19.034], [-4.787, 1.887, 20.828], [-5.238, -1.2, 21.093], [-0.905, 4.911, 21.092], [-0.468, 1.892, 20.832], [-2.97, 4.902, 23.195], [-3.012, 1.845, 23.258], [-7.288, 4.892, 23.217], [-7.338, 1.836, 23.268], [-5.245, 4.892, 25.428], [-5.103, 1.835, 25.343], [-0.964, -1.219, 25.44], [-0.801, 1.832, 25.344], [-3.064, 4.868, 27.499], [-3.127, 1.836, 27.703], [-7.448, 1.866, 27.69], [-7.383, 4.894, 27.423]]}, "structure_relaxed_in_r2scan": {"lattice_angstrom": [[0.0, 6.108, 0.0], [-8.638, 0.0, 0.0], [-1.053, -3.159, 48.432]], "species": ["Sn", "Sn", "Sn", "Sn", "Sn", "Sn", "Sn", "Sn", "In", "As", "Sn", "As", "In", "As", "As", "In", "As", "As", "In", "In", "As", "As", "In", "In", "In", "As", "In", "As", "In", "As", "In", "As", "In", "As", "In", "As", "In", "As", "In", "As", "In", "As", "In", "As", "In", "As", "In", "As", "As", "In", "In", "As", "In", "In", "As", "As", "As", "In", "As", "In", "As", "In", "In", "As", "Sn", "Sn", "Sn", "Sn", "Sn", "Sn", "Sn", "Sn", "Sn", "Sn", "Sn", "Sn", "Sn", "Sn", "Sn", "Sn", "Sn", "Sn", "Sn", "Sn", "Sn", "Sn", "Sn", "Sn"], "cartesian_positions_angstrom": [[-8.472, 4.874, -19.0], [-4.361, 1.929, -18.929], [-8.451, 1.934, -18.939], [-4.184, 4.863, -18.974], [-0.006, 5.866, -16.309], [-2.106, 1.71, -16.772], [-4.223, 5.872, -16.292], [-6.432, 1.598, -16.654], [-6.434, 2.94, -14.178], [-4.25, 4.49, -13.978], [-2.111, 2.921, -14.151], [0.026, 4.496, -13.983], [-4.282, 6.092, -11.866], [-6.439, 1.509, -11.93], [-2.119, 1.526, -11.879], [0.043, -0.015, -11.867], [-4.301, 4.576, -9.707], [0.035, 4.576, -9.708], [-6.452, 3.03, -9.753], [-2.134, 3.074, -9.71], [-6.464, 1.532, -7.57], [-2.145, 1.522, -7.567], [-4.31, 6.11, -7.549], [0.02, 6.109, -7.55], [-2.16, 3.054, -5.399], [-4.319, 4.581, -5.399], [-6.478, 3.054, -5.399], [0.0, 4.581, -5.399], [0.0, 0.0, -3.239], [-2.16, 1.527, -3.239], [-4.319, 0.0, -3.239], [-6.478, 1.527, -3.239], [-6.478, 3.054, -1.08], [0.0, 4.581, -1.08], [-2.16, 3.054, -1.08], [-4.319, 4.581, -1.08], [-4.319, 0.0, 1.08], [-6.478, 1.527, 1.08], [0.0, 0.0, 1.08], [-2.16, 1.527, 1.08], [-2.16, 3.054, 3.239], [-4.319, 4.581, 3.239], [-6.478, 3.054, 3.239], [0.0, 4.581, 3.239], [0.0, 0.0, 5.399], [-2.16, 1.527, 5.399], [-4.319, 0.0, 5.399], [-6.478, 1.527, 5.399], [-4.32, 4.586, 7.565], [-2.161, 3.055, 7.567], [-6.48, 3.056, 7.566], [-0.002, 4.585, 7.565], [-4.321, 6.114, 9.735], [-0.002, 6.113, 9.735], [-2.162, 1.532, 9.734], [-6.481, 1.532, 9.73], [-4.327, 4.593, 11.903], [-6.488, 3.077, 11.885], [-0.01, 4.591, 11.903], [-2.171, 3.076, 11.891], [-6.462, 1.482, 14.005], [-4.3, 6.068, 14.111], [0.013, 6.076, 14.104], [-2.147, 1.491, 14.021], [-4.444, 4.606, 16.519], [-6.616, 2.802, 16.301], [-8.77, 4.608, 16.506], [-2.294, 2.793, 16.334], [-2.642, 1.683, 18.976], [-6.967, 1.7, 18.933], [-3.141, 4.906, 19.079], [-7.431, 4.912, 19.039], [-4.863, 1.93, 20.889], [-5.235, -1.199, 21.132], [-0.869, 4.934, 21.114], [-0.492, 1.958, 20.877], [-3.027, 4.926, 23.147], [-2.946, 1.851, 23.16], [-7.353, 4.879, 23.234], [-7.273, 1.822, 23.196], [-5.239, 4.878, 25.29], [-5.084, 1.81, 25.316], [-1.004, -1.236, 25.296], [-0.819, 1.798, 25.322], [-3.148, 4.857, 27.393], [-3.052, 1.833, 27.506], [-7.348, 1.927, 27.445], [-7.45, 4.947, 27.26]]}}, {"contact_face": "(110)", "contact_strains_percent": [2.7, -3.1], "area_angstrom2": 105.5, "formula": "As48In48Sn64", "electron_barrier_eV": -0.42, "hole_barrier_eV": 0.67, "interface_energy_J_per_m2": 0.4, "k_mesh": [4, 2, 1], "largest_force_eV_per_angstrom": 0.046, "relaxation_settled": true, "thickest_mixed_layer_angstrom": 0.0, "contact_atoms": 64, "contact_atoms_over_3.6_angstrom_from_the_semiconductors": 48, "structure_from_the_learned_potential": {"lattice_angstrom": [[8.638, 0.0, 0.0], [0.0, 12.216, 0.0], [4.312, -3.049, 43.865]], "species": ["Sn", "Sn", "Sn", "Sn", "Sn", "Sn", "Sn", "Sn", "Sn", "Sn", "Sn", "Sn", "Sn", "Sn", "Sn", "Sn", "As", "As", "In", "In", "As", "As", "In", "In", "As", "As", "As", "As", "In", "In", "In", "In", "As", "As", "As", "As", "In", "In", "In", "In", "In", "As", "In", "As", "In", "As", "In", "As", "In", "As", "In", "As", "In", "As", "In", "As", "In", "As", "In", "As", "In", "As", "In", "As", "In", "As", "In", "As", "In", "As", "In", "As", "In", "As", "In", "As", "In", "As", "In", "As", "In", "As", "In", "As", "In", "As", "In", "As", "In", "In", "In", "In", "As", "As", "As", "As", "In", "In", "As", "In", "As", "As", "In", "As", "In", "In", "As", "As", "In", "As", "In", "As", "Sn", "Sn", "Sn", "Sn", "Sn", "Sn", "Sn", "Sn", "Sn", "Sn", "Sn", "Sn", "Sn", "Sn", "Sn", "Sn", "Sn", "Sn", "Sn", "Sn", "Sn", "Sn", "Sn", "Sn", "Sn", "Sn", "Sn", "Sn", "Sn", "Sn", "Sn", "Sn", "Sn", "Sn", "Sn", "Sn", "Sn", "Sn", "Sn", "Sn", "Sn", "Sn", "Sn", "Sn", "Sn", "Sn", "Sn", "Sn"], "cartesian_positions_angstrom": [[4.582, 11.205, -16.886], [0.263, 11.205, -16.886], [3.824, 5.436, -16.833], [8.143, 5.436, -16.833], [1.808, 7.497, -16.769], [6.127, 7.497, -16.769], [8.89, 1.857, -16.4], [4.571, 1.857, -16.4], [2.301, 2.641, -14.301], [6.62, 2.641, -14.301], [4.451, 4.546, -14.2], [8.77, 4.546, -14.2], [4.317, 10.521, -14.153], [-0.002, 10.521, -14.153], [6.469, 8.766, -14.204], [2.15, 8.766, -14.204], [2.156, 1.521, -11.89], [6.476, 1.521, -11.89], [4.336, 6.08, -11.815], [8.655, 6.08, -11.815], [2.179, 7.592, -11.836], [6.498, 7.592, -11.836], [8.633, -0.006, -11.878], [4.314, -0.006, -11.878], [4.327, 4.562, -9.681], [0.008, 4.562, -9.681], [4.331, 10.706, -9.712], [8.65, 10.706, -9.712], [2.167, 3.058, -9.713], [6.486, 3.058, -9.713], [2.171, 9.2, -9.701], [6.49, 9.2, -9.701], [2.164, 1.523, -7.571], [6.483, 1.523, -7.571], [2.163, 7.639, -7.575], [6.482, 7.639, -7.575], [8.64, 6.12, -7.53], [4.322, 6.12, -7.53], [4.323, 12.223, -7.534], [8.642, 12.223, -7.534], [2.16, 3.054, -5.399], [0.0, 10.689, -5.399], [2.16, 9.162, -5.399], [0.0, 4.581, -5.399], [6.478, 3.054, -5.399], [4.319, 10.689, -5.399], [6.478, 9.162, -5.399], [4.319, 4.581, -5.399], [4.319, 6.108, -3.239], [2.16, 1.527, -3.239], [4.319, 12.216, -3.239], [2.16, 7.635, -3.239], [0.0, 6.108, -3.239], [6.478, 1.527, -3.239], [0.0, 12.216, -3.239], [6.478, 7.635, -3.239], [6.478, 9.162, -1.08], [4.319, 4.581, -1.08], [6.478, 3.054, -1.08], [4.319, 10.689, -1.08], [2.16, 9.162, -1.08], [0.0, 4.581, -1.08], [2.16, 3.054, -1.08], [0.0, 10.689, -1.08], [0.0, 0.0, 1.08], [6.478, 7.635, 1.08], [0.0, 6.108, 1.08], [6.478, 1.527, 1.08], [4.319, 0.0, 1.08], [2.16, 7.635, 1.08], [4.319, 6.108, 1.08], [2.16, 1.527, 1.08], [2.16, 3.054, 3.239], [0.0, 10.689, 3.239], [2.16, 9.162, 3.239], [0.0, 4.581, 3.239], [6.478, 3.054, 3.239], [4.319, 10.689, 3.239], [6.478, 9.162, 3.239], [4.319, 4.581, 3.239], [4.319, 6.108, 5.399], [2.16, 1.527, 5.399], [4.319, 0.0, 5.399], [2.16, 7.635, 5.399], [0.0, 6.108, 5.399], [6.478, 1.527, 5.399], [0.0, 0.0, 5.399], [6.478, 7.635, 5.399], [6.474, 9.17, 7.534], [2.155, 9.17, 7.534], [2.154, 3.069, 7.528], [6.473, 3.069, 7.528], [4.314, 4.588, 7.576], [8.633, 4.588, 7.576], [4.315, 10.686, 7.571], [8.634, 10.686, 7.571], [4.316, 6.153, 9.701], [8.635, 6.153, 9.701], [6.475, 7.658, 9.715], [4.311, 0.011, 9.71], [2.152, 1.514, 9.681], [2.156, 7.658, 9.715], [8.63, 0.011, 9.71], [6.472, 1.514, 9.681], [2.127, 9.166, 11.878], [6.446, 9.166, 11.878], [4.314, 4.546, 11.838], [8.633, 4.546, 11.838], [2.152, 3.037, 11.811], [4.289, 10.691, 11.889], [6.471, 3.037, 11.811], [8.608, 10.691, 11.889], [4.286, 5.726, 14.203], [-0.034, 5.726, 14.202], [2.132, 7.479, 14.154], [6.451, 7.48, 14.154], [2.268, 1.499, 14.193], [6.587, 1.499, 14.192], [8.756, 11.812, 14.3], [4.437, 11.812, 14.3], [6.713, 11.027, 16.398], [2.394, 11.026, 16.398], [1.648, 2.397, 16.824], [5.966, 2.398, 16.824], [3.951, 4.458, 16.765], [8.269, 4.458, 16.764], [6.735, 8.162, 16.885], [2.416, 8.162, 16.885], [4.564, 12.086, 18.226], [4.565, 8.893, 18.762], [8.884, 12.085, 18.225], [3.05, 2.196, 19.378], [6.064, 5.722, 18.532], [0.246, 8.893, 18.761], [7.369, 2.196, 19.378], [1.744, 5.722, 18.532], [1.704, 0.129, 20.917], [2.36, 9.468, 20.872], [6.024, 0.129, 20.917], [0.771, 3.77, 20.817], [3.675, 6.574, 20.787], [6.679, 9.468, 20.872], [5.09, 3.77, 20.817], [7.994, 6.574, 20.787], [4.52, 9.463, 22.989], [5.838, 6.564, 23.064], [0.2, 9.463, 22.989], [3.866, 0.128, 22.922], [7.258, 3.758, 23.056], [1.519, 6.564, 23.064], [8.185, 0.128, 22.922], [2.939, 3.758, 23.056], [2.417, 12.055, 25.622], [2.408, 8.868, 25.096], [6.736, 12.055, 25.622], [0.909, 2.167, 24.485], [3.913, 5.709, 25.328], [6.727, 8.868, 25.096], [5.228, 2.167, 24.485], [8.232, 5.709, 25.328]]}, "structure_relaxed_in_r2scan": {"lattice_angstrom": [[8.638, 0.0, 0.0], [0.0, 12.216, 0.0], [4.314, -3.038, 43.945]], "species": ["Sn", "Sn", "Sn", "Sn", "Sn", "Sn", "Sn", "Sn", "Sn", "Sn", "Sn", "Sn", "Sn", "Sn", "Sn", "Sn", "As", "As", "In", "In", "As", "As", "In", "In", "As", "As", "As", "As", "In", "In", "In", "In", "As", "As", "As", "As", "In", "In", "In", "In", "In", "As", "In", "As", "In", "As", "In", "As", "In", "As", "In", "As", "In", "As", "In", "As", "In", "As", "In", "As", "In", "As", "In", "As", "In", "As", "In", "As", "In", "As", "In", "As", "In", "As", "In", "As", "In", "As", "In", "As", "In", "As", "In", "As", "In", "As", "In", "As", "In", "In", "In", "In", "As", "As", "As", "As", "In", "In", "As", "In", "As", "As", "In", "As", "In", "In", "As", "As", "In", "As", "In", "As", "Sn", "Sn", "Sn", "Sn", "Sn", "Sn", "Sn", "Sn", "Sn", "Sn", "Sn", "Sn", "Sn", "Sn", "Sn", "Sn", "Sn", "Sn", "Sn", "Sn", "Sn", "Sn", "Sn", "Sn", "Sn", "Sn", "Sn", "Sn", "Sn", "Sn", "Sn", "Sn", "Sn", "Sn", "Sn", "Sn", "Sn", "Sn", "Sn", "Sn", "Sn", "Sn", "Sn", "Sn", "Sn", "Sn", "Sn", "Sn"], "cartesian_positions_angstrom": [[4.6, 11.205, -16.887], [0.281, 11.205, -16.887], [3.831, 5.455, -16.853], [8.15, 5.455, -16.853], [1.78, 7.511, -16.801], [6.098, 7.511, -16.801], [8.881, 1.869, -16.423], [4.562, 1.869, -16.423], [2.296, 2.647, -14.311], [6.615, 2.647, -14.311], [4.446, 4.562, -14.212], [8.765, 4.562, -14.212], [4.299, 10.509, -14.157], [-0.02, 10.509, -14.157], [6.454, 8.755, -14.211], [2.135, 8.755, -14.211], [2.147, 1.515, -11.888], [6.466, 1.515, -11.888], [4.326, 6.074, -11.832], [8.645, 6.074, -11.832], [2.17, 7.586, -11.828], [6.489, 7.586, -11.828], [8.624, -0.013, -11.916], [4.306, -0.013, -11.916], [4.323, 4.562, -9.68], [0.004, 4.562, -9.68], [4.326, 10.711, -9.722], [8.645, 10.711, -9.722], [2.163, 3.053, -9.724], [6.482, 3.053, -9.724], [2.167, 9.199, -9.718], [6.486, 9.199, -9.718], [2.163, 1.524, -7.56], [6.482, 1.524, -7.56], [2.16, 7.643, -7.568], [6.479, 7.643, -7.568], [8.638, 6.119, -7.547], [4.319, 6.119, -7.547], [4.322, 12.219, -7.554], [8.641, 12.219, -7.554], [2.16, 3.054, -5.399], [0.0, 10.689, -5.399], [2.16, 9.162, -5.399], [0.0, 4.581, -5.399], [6.478, 3.054, -5.399], [4.319, 10.689, -5.399], [6.478, 9.162, -5.399], [4.319, 4.581, -5.399], [4.319, 6.108, -3.239], [2.16, 1.527, -3.239], [4.319, 12.216, -3.239], [2.16, 7.635, -3.239], [0.0, 6.108, -3.239], [6.478, 1.527, -3.239], [0.0, 12.216, -3.239], [6.478, 7.635, -3.239], [6.478, 9.162, -1.08], [4.319, 4.581, -1.08], [6.478, 3.054, -1.08], [4.319, 10.689, -1.08], [2.16, 9.162, -1.08], [0.0, 4.581, -1.08], [2.16, 3.054, -1.08], [0.0, 10.689, -1.08], [0.0, 0.0, 1.08], [6.478, 7.635, 1.08], [0.0, 6.108, 1.08], [6.478, 1.527, 1.08], [4.319, 0.0, 1.08], [2.16, 7.635, 1.08], [4.319, 6.108, 1.08], [2.16, 1.527, 1.08], [2.16, 3.054, 3.239], [0.0, 10.689, 3.239], [2.16, 9.162, 3.239], [0.0, 4.581, 3.239], [6.478, 3.054, 3.239], [4.319, 10.689, 3.239], [6.478, 9.162, 3.239], [4.319, 4.581, 3.239], [4.319, 6.108, 5.399], [2.16, 1.527, 5.399], [4.319, 0.0, 5.399], [2.16, 7.635, 5.399], [0.0, 6.108, 5.399], [6.478, 1.527, 5.399], [0.0, 0.0, 5.399], [6.478, 7.635, 5.399], [6.475, 9.169, 7.548], [2.156, 9.169, 7.548], [2.153, 3.069, 7.541], [6.472, 3.069, 7.541], [4.313, 4.592, 7.566], [8.632, 4.592, 7.566], [4.316, 10.688, 7.557], [8.635, 10.688, 7.557], [4.317, 6.153, 9.71], [8.636, 6.153, 9.71], [6.475, 7.663, 9.714], [4.312, 0.007, 9.715], [2.153, 1.514, 9.672], [2.156, 7.663, 9.714], [8.631, 0.007, 9.715], [6.472, 1.514, 9.672], [2.13, 9.16, 11.901], [6.449, 9.16, 11.901], [4.314, 4.538, 11.816], [8.633, 4.539, 11.816], [2.151, 3.029, 11.818], [4.291, 10.686, 11.874], [6.47, 3.029, 11.818], [8.61, 10.686, 11.874], [4.276, 5.713, 14.192], [-0.043, 5.713, 14.192], [2.121, 7.464, 14.134], [6.44, 7.464, 14.134], [2.272, 1.519, 14.194], [6.591, 1.519, 14.194], [8.76, 11.822, 14.293], [4.441, 11.822, 14.293], [6.706, 11.047, 16.399], [2.388, 11.046, 16.399], [1.646, 2.413, 16.83], [5.965, 2.413, 16.83], [3.923, 4.473, 16.779], [8.242, 4.473, 16.779], [6.753, 8.168, 16.855], [2.434, 8.168, 16.855], [4.548, 12.078, 18.253], [4.579, 8.921, 18.737], [8.867, 12.078, 18.252], [3.026, 2.227, 19.424], [6.014, 5.764, 18.57], [0.26, 8.921, 18.737], [7.345, 2.227, 19.424], [1.695, 5.764, 18.57], [1.72, 0.117, 20.965], [2.348, 9.427, 20.91], [6.039, 0.118, 20.965], [0.78, 3.735, 20.824], [3.712, 6.541, 20.786], [6.667, 9.427, 20.91], [5.1, 3.735, 20.824], [8.031, 6.541, 20.786], [4.51, 9.414, 22.983], [5.879, 6.524, 23.11], [0.191, 9.414, 22.983], [3.88, 0.111, 22.931], [7.264, 3.712, 23.087], [1.56, 6.524, 23.11], [8.2, 0.111, 22.931], [2.946, 3.712, 23.087], [2.4, 12.055, 25.649], [2.422, 8.9, 25.159], [6.72, 12.055, 25.649], [0.877, 2.202, 24.493], [3.86, 5.754, 25.329], [6.742, 8.9, 25.159], [5.196, 2.202, 24.493], [8.179, 5.754, 25.329]]}}], "notes_on_the_results": {"notes": ["at electron barriers under 0.11 eV the Fermi level is inside r²SCAN's own conduction band, whose electrons may hold the barrier up", "the search could add or remove atoms at the chemical potentials given, as if from a reservoir, and the interface energy includes what that gained; had the two crystals been their only source, with pure elements left over, the same cells would give 0.39 J/m², or less if those elements reacted in turn", "in cells 1 and 3 the thin contact has sheared, changed its structure or lost its order, as most atoms in its middle have left its crystal's sites, and the interface energy includes what that gained"]}, "run_times": ["structure search with the learned potential PET-MAD, 5 runs (88 to 165 atoms): 464 to 950 s each on 16 vCPUs (AMD EPYC, Intel Xeon).", "r²SCAN relaxation in our DFT code, 3 runs (88 to 120 atoms): 130 to 214 s each on 16 vCPUs (AMD EPYC).", "r²SCAN single point in our DFT code (108 atoms): 408 s on 16 vCPUs (AMD EPYC).", "r²SCAN single point in our DFT code, 2 runs (88 to 120 atoms): 94 to 114 s each on 16 vCPUs (AMD EPYC).", "r²SCAN relaxation in our DFT code (160 atoms): 106 s on 60 vCPUs (AMD EPYC).", "r²SCAN single point in our DFT code (160 atoms): 200 s on 60 vCPUs (AMD EPYC)."]}